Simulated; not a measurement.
{"formula": "Se", "space_group": "P3_221", "property": "relaxed structure and ground state", "method": {"name": "revPBE+D3", "program": "dft", "in_general": "The crystal is relaxed with density functional theory in a plane-wave PAW code, using revPBE+D3, with spin. That is revPBE, a GGA functional, with the D3(BJ) correction for dispersion forces. DFT starts from a learned potential's guess (PET-MAD or PET-OMat) where that lies near the starting structure, and from the starting structure too where the guess goes far. A few collinear magnetic orders are tried wherever a moment survives, and the relaxation keeps the starting symmetry unless such an order lowers it. All this is at 0 K, for perfectly ordered crystals, without zero-point energy, spin–orbit coupling or a Hubbard U."}, "values": {"volume_Å3_per_atom": 23.35, "density_g_per_cm3": 5.62, "formation_energy_eV_per_atom": 0.0, "band_gap_eV": 0.35, "least_direct_gap_eV": 0.38, "magnetic_order": "none"}, "structure": {"cell": {"a": 3.965, "c": 5.146}, "sites": [["Se", "3a", 0.2548, 0, "2/3"]], "relaxed_in": "revPBE+D3", "starting_structure": "a measured one from the Crystallography Open Database", "before_relaxation": {"space_group": "P3_221", "cell": {"a": 4.355, "c": 4.949}, "sites": [["Se", "3a", 0.217, 0, "2/3"]]}}, "measured": ["Measured at an unlisted temperature: a = 4.355 Å and c = 4.949 Å (Wyckoff, Crystal Structures, volume 1, 1963; COD 9008579). The relaxed volume is 13.8% smaller. In the measured cell, the relaxed fractional coordinates put every atom within 0.17 Å of its measured place."], "notes_on_the_results": {"notes": ["Relaxed Se: space group P3_221, 3 atoms in the primitive cell, 23.35 Å³ per atom, 5.62 g/cm³", "Neighbours: Se has 2 Se at 2.45 Å (104° apart).", "The strongest bonds, judged by their lengths, form chains, and the shortest contact between those is Se–Se at 3.12 Å.", "Formation energy: 0.000 eV per atom, from trigonal Se (space group P3_121).", "Magnetism: no moments survive from a start with parallel spins.", "Band gap (revPBE+D3): 0.35 eV, indirect, from a point near k = (0.33, 0.33, 0.47) to H. At their nearest, the two edges' k-points lie 0.04 Å⁻¹ apart. The least direct gap is 0.38 eV, at a point near k = (0.33, 0.33, 0.48). Here k is in the reciprocal axes of the conventional cell."]}, "run_times": {"this_calculation": ["revPBE+D3 single point (3 atoms, 5×5×5 k-mesh, spin-polarised): 5 s on 4 vCPUs (Intel Xeon).", "revPBE+D3 relaxation, 4 runs (3 atoms): from 9 s (144 k-points, 6 steps) to 34 s (800 k-points, 7 steps) on 4 vCPUs (Intel Xeon), summing to 80 s.", "revPBE+D3 single point with band energies, 4 runs (3 atoms, 384 k-points): from 3 s (bands at 23 k-points) to 10 s (bands at 197 k-points) on 4 vCPUs (Intel Xeon), summing to 20 s.", "s-dftd3, D3 dispersion energies at several volumes (3 atoms): 1 s on 4 vCPUs (AMD EPYC).", "Together these used 7.1 vCPU-minutes."]}}